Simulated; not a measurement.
{"formula": "TiNiIrGa", "space_group": "I-4m2", "property": "electric field gradients and quadrupole couplings", "method": {"name": "r²SCAN", "program": "our DFT code", "known_error": "These runs use's own PAW data, which differ from the ground state's."}, "notes": ["The gradients are for atoms at rest. Vzz is the tensor's principal value of largest size. A coupling is the size of eQVzz/h, for the isotope's tabulated quadrupole moment Q (Stone, IAEA, INDC(NDS)-0833, 2021).", "Spin–orbit coupling is left out, which can move the gradients at and beside Ir. In our tests it moved some heavy elements' by next to nothing, and Bi's in Bi₂Se₃ by over half."], "caution": "Some of these results are doubtful; see the notes after them.", "structure": {"cell": {"a": 3.888, "c": 7.114}, "sites": [["Ti", "2a", 0, 0, 0], ["Ni", "2c", 0, 0.5, 0.25], ["Ir", "2d", 0, 0.5, 0.75], ["Ga", "2b", 0, 0, 0.5]], "relaxed_in": "r²SCAN", "starting_structure": "a calculated one from the Alexandria database"}, "values": {"sites": {"Ti": {"Vzz_1e21_V_per_m2": -0.99, "asymmetry": 0.0, "isotope": "49Ti", "quadrupole_coupling_size_MHz": 5.9, "highest_NQR_line_MHz": 1.26}, "Ni": {"Vzz_1e21_V_per_m2": -4.53, "asymmetry": 0.0, "isotope": "61Ni", "quadrupole_coupling_size_MHz": 17.8, "highest_NQR_line_MHz": 8.88}, "Ir": {"Vzz_1e21_V_per_m2": -8.22, "asymmetry": 0.0, "Vzz_axis": "along c", "isotope": "191Ir", "quadrupole_coupling_size_MHz": 162, "highest_NQR_line_MHz": 81.1}, "Ga": {"Vzz_1e21_V_per_m2": 2.19, "asymmetry": 0.0, "isotope": "69Ga", "quadrupole_coupling_size_MHz": 9.05, "highest_NQR_line_MHz": 4.53}}}, "ground_state": {"method": "r²SCAN", "program": "our DFT code", "energy_above_hull_meV_per_atom": 0, "magnetic_order": "none"}, "notes_on_the_results": {"notes": ["By Löwdin's projections in our DFT code, Ir's d orbitals hold 8.06 electrons, and dxy + dx²−y² − (dxz + dyz)/2 − dz² is +0.01, with z along the axis of Vzz. These counts move charge from anions to cations, so they compare only between sites with like neighbours, and to about 0.03 electron. A positive imbalance makes Vzz more positive, but uneven p orbitals, which aren't counted, often outweigh it.", "The gradient at Ir is less sure than the known error says.", "The gradient at Ni is less sure than the known error says. In our repeats of gradients over 0.3 × 10²¹ V/m² that passed our other checks, our DFT code's and VASP's sizes differed by over a quarter at 17 of 48 sites of Ni, against 4% of the sites of most other elements.", "At Ti, Ni and Ga, a coarser mesh of k-points may change the gradient by up to a quarter, or by 0.04 × 10²¹ V/m² where it is small."]}, "run_times": {"this_property": ["Our DFT code, r²SCAN single point with electric field gradients (4 atoms, 21,296 k-points): 3.5 min on 4 vCPUs (Intel Xeon).", "Our DFT code, r²SCAN single point with electric field gradients on a coarser k-mesh as a check (4 atoms, 7,776 k-points): 75 s on 4 vCPUs (Intel Xeon).", "Our DFT code, r²SCAN single point (4 atoms, 3,888 k-points): 36 s on 4 vCPUs (AMD EPYC).", "Together these used 21 vCPU-minutes."]}}